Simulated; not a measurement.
{"formula": "Ba7Sc6Al2O19", "space_group": "P6_3/mmc", "property": "elastic stiffness", "method": {"name": "r²SCAN, from the stresses under small strains with the atoms relaxed, at 0 K", "program": "dft", "known_error": "In our tests of r²SCAN on semiconductors and insulators without moments, the bulk modulus was typically 6% from the measured one (167 crystals), and the shear modulus 4%, mostly too high (57)."}, "notes": ["The remaining notes are on the crystal's structure and ground state.", "The gap in r²SCAN is typically 20 to 30% too narrow, by our tests."], "caution": "Some of these results are doubtful; see the notes after them.", "structure": {"cell": {"a": 5.797, "c": 35.323}, "sites": [["Ba", "2b", 0, 0, 0.25], ["Ba", "4e", 0, 0, 0.0535], ["Ba", "4f", "1/3", "2/3", 0.107], ["Ba", "4f", "1/3", "2/3", 0.6723], ["Sc", "4e", 0, 0, 0.1483], ["Sc", "4f", "1/3", "2/3", 0.0052], ["Sc", "4f", "1/3", "2/3", 0.5787], ["Al", "4f", "1/3", "2/3", 0.2011], ["O", "2c", "1/3", "2/3", 0.25], ["O", "12k", 0.166, 0.332, 0.6123], ["O", "12k", 0.1684, 0.3368, 0.1848], ["O", "12k", 0.4952, 0.9904, 0.5381]], "relaxed_in": "r²SCAN", "starting_structure": "a calculated one from the Materials Project"}, "values": {"bulk_modulus_GPa": null, "shear_modulus_GPa": null, "young_modulus_GPa": null, "poisson_ratio": null, "elastically_stable": null, "elastic_constants_GPa": null, "density_g_per_cm3": 5.13}, "ground_state": {"method": "r²SCAN", "program": "dft", "energy_above_hull_meV_per_atom": 0, "magnetic_order": "none"}, "notes_on_the_results": {"notes": ["A strain of about 1% moves atoms by up to 0.35 Å, too far for the stresses to be taken as linear in it, so there are no reliable elastic constants. The crystal is very soft along that motion, or unstable. Atoms of the site O1, counting that element's sites in the structure's order, move furthest, one of them roughly along [1−10], under the strain ε₁ = −0.3%, ε₂ = −0.7%, ε₄ = −0.8%, ε₅ = +1.3%, ε₆ = −0.9% (x along a and y in the plane of a and b).", "A linear fit to the stresses all the same gives, in GPa, C₁₁ = 216, C₁₂ = 75.3, C₁₃ = 52.9, C₃₃ = 256, C₄₄ = 44.7 (atoms relaxed under strains of about 1%, x along a and y in the plane of a and b). Hill's mean of those gives a bulk modulus of 117 GPa and a shear modulus of 62.8 GPa. These numbers may be far off, and don't count as results."]}, "run_times": {"this_property": ["r²SCAN relaxation in a fixed cell for the elastic constants, 2 runs (68 atoms, 25 k-points, 5 steps): 83 to 91 s each on 4 vCPUs (AMD EPYC 9R45).", "r²SCAN relaxation in a fixed cell for the elastic constants (68 atoms, 25 k-points, 9 steps): 2.5 min on 16 vCPUs (AMD EPYC).", "r²SCAN relaxation in a fixed cell for the elastic constants (68 atoms, 25 k-points, 9 steps): 7 s on one H100 GPU.", "Together these used 52 vCPU-minutes and 7 s of an H100."]}}